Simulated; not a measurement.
{"formula": "InAlSn", "space_group": "F-43m", "property": "orbital make-up of the electronic states", "method": {"name": "r²SCAN, with Löwdin's projections of the states", "program": "our DFT code", "known_error": "In our tests on 61 crystals, our DFT code and VASP agreed within 0.05 eV on a centre and 1 point on a share nine times in ten, but another choice of orbitals often changes a share by 10 to 60% of itself, and typically moves a centre by 0.1 eV, or by 0.3 for an early metal's d and 0.7 for a metal's p."}, "notes": ["Our DFT code projects the states on free atoms' orbitals, made orthogonal by Löwdin's method, and our own script averages over energy, so counts and shares are approximate.", "A shell's centre is the mean energy of the middle 80% of its filled states, over all its element's atoms, and its marks are the means around their 10% and 90% points. Its count includes its share of the bonds, so a formally empty shell has one too.", "Energies are from the Fermi level, and states are counted down to −17 eV. A shell may have gaps between its marks, so its centre is a mean and needn't be a level. Weight in a distant band can pull a mark far out, and the centre too.", "Densities of states are of both spins, and are converged to about 5%, except beside narrow peaks and in dips. Those at the Fermi level are averaged over about 0.1 eV, so beside a steep edge they take in its tail.", "The rest of the states lies in shells that aren't named, such as most elements' outer s, or in no orbital, as between the atoms.", "These states are calculated without spin–orbit coupling, which would split In 5p and Sn 5p.", "The remaining notes are on the crystal's structure and ground state.", "r²SCAN puts grey tin, the reference for Sn, about 0.1 eV per atom too far below white tin, the metal (against the real difference in Mehl et al., arXiv:2010.07168). So a metal's formation energy can be about 0.1 eV too high for each Sn atom, as our fit to measured intermetallics also finds, with a wide scatter. That changes its energy above the hull only where elemental Sn is a competing phase."], "values": {"filled_shells": {"In 5s": {"electrons_per_atom": 1.3, "centre_eV": -4.87, "lower_mark_eV": -8.9, "upper_mark_eV": -0.9}, "In 5p": {"electrons_per_atom": 1.7, "centre_eV": -4.01, "lower_mark_eV": -9.0, "upper_mark_eV": -1.0}, "Al 3p": {"electrons_per_atom": 2.1, "centre_eV": -4.28, "lower_mark_eV": -8.8, "upper_mark_eV": -1.2}, "Sn 5s": {"electrons_per_atom": 1.5, "centre_eV": -6.96, "lower_mark_eV": -9.8, "upper_mark_eV": -1.9}, "Sn 5p": {"electrons_per_atom": 2.4, "centre_eV": -3.3, "lower_mark_eV": -7.1, "upper_mark_eV": -0.8}}, "states_at_the_fermi_level_per_eV_per_atom": 0.21, "mean_states_per_eV_per_atom_in_ranges_from_the_fermi_level": {"−1.5 to 0 eV": 0.36, "−0.3 to 0 eV": 0.064, "0 to 0.3 eV": 0.52, "0 to 1.5 eV": 0.54}, "shares_at_the_fermi_level_percent": {"In 5p": 36, "Sn 5p": 25, "Al 3p": 15, "Sn 5s": 8, "In 5s": 8, "the rest": 9}, "states_at_the_fermi_level_per_eV_per_atom_of_its_element": {"In 5s": 0.048, "In 5p": 0.22, "Al 3p": 0.09, "Sn 5s": 0.051, "Sn 5p": 0.15}}, "structure": {"cell": {"a": 6.775}, "sites": [["In", "4a", 0, 0, 0], ["Al", "4c", 0.25, 0.25, 0.25], ["Sn", "4b", 0.5, 0.5, 0.5]], "relaxed_in": "r²SCAN", "starting_structure": "a calculated one from the Alexandria database"}, "ground_state": {"method": "r²SCAN", "program": "our DFT code", "energy_above_hull_meV_per_atom": 125, "magnetic_order": "none"}, "notes_on_the_results": {"notes": ["Within 1.5 eV of the Fermi level the density of states, per eV and atom and averaged over about 0.1 eV, is highest (0.67) at +0.25 eV. Within 1.5 eV of the Fermi level it is lowest (0.060) at −0.10 eV."]}, "run_times": {"this_property": ["Our DFT code, r²SCAN single point with density of states (3 atoms, 9×9×9 k-mesh, 17×17×17 k-mesh for the density of states): 12 s on 4 vCPUs (Intel Xeon)."]}}